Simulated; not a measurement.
{"property": "how strain changes a point defect's energies", "host": "zinc-blende CdTe", "formula": "CdTe", "defect": "Br on a site of Te", "symbol": "Br_Te", "method": "Plane-wave PAW DFT, in a supercell of 256 sites with one k-point away from Γ, Gaussian smearing of 0.01 eV and no symmetry, at 0 K and without vibrations, dispersion or spin–orbit coupling. Each charge starts from its own lowest site, structure and spin, which a search of many sites, rebonded shapes and random moves had found in r²SCAN and HSE06, without strain and with an older build. HSE06 relaxed the atoms to 0.005 eV/Å without strain, and to 0.01 at each strain of the series. DD-r²SCAN and r²SCAN each moved the atoms again, without strain. Each method has its own lattice and elastic constants, and its cutoff's middle is 390 eV in HSE06, 450 eV in DD-r²SCAN and 450 eV in r²SCAN. DD-r²SCAN is a dielectric-dependent global hybrid on r²SCAN, whose 13.3% of exact exchange is the inverse of r²SCAN's optical permittivity. Each relaxed cell was searched for lower electronic states. A strained one starts from the unstrained structure and magnetic order, so another form may come lower under strain. Dipoles come from the stress less the perfect supercell's, averaged over the defect's own symmetry. Charged formation energies have Kumagai and Oba's correction, with r²SCAN's static permittivity and its slope in the strain. Their dipoles take the band edge's own slope, in place of the program's estimated offset.", "known_error": "Against measurements, and as a share of their mean size, HSE06 missed the volumes of 12 dopants in Si, Ge, GaAs and diamond by 20% on average, the pressure shifts of 16 levels in Si, Ge, GaAs and InP by 19%, and the traceless dipoles of 6 defects in Si and diamond by 26%, with every clear sign right. Most of those levels' shifts are largely the band's own. No other host was checked, and so no oxide or nitride.", "definitions": "Strain and stress are positive in tension. The conventional cell's a lies along x and its b in the plane of x and y, and tensors are listed as xx, yy, zz, yz, xz and xy. The elastic dipole is minus the formation energy's slope in the strain, with the atoms' chemical potentials fixed. The relaxation volume is that energy's slope in the pressure, where 1 Å³ is 6.24 meV/GPa. It's the crystal's change of volume at a fixed number of sites. An atom's listed neighbours are only its nearest, and may leave out bonds that are over about a tenth longer. A charged defect's values depend on where its electrons go, and have the Fermi level tied to the valence band's top unless they name the conduction band. Where a strain splits either edge, dipoles and slopes take its mean, while the series takes the highest valence state and the lowest conduction one. Under biaxial strain the crystal is a film on the named plane with a free face, and under uniaxial stress a bar along the named direction with free sides, both by linear elasticity.", "notes": [], "host_crystal": {"space_group": "F-43m", "a_b_c_Å": {"HSE06": [6.564, 6.564, 6.564], "DD-r²SCAN": [6.542, 6.542, 6.542], "r²SCAN": [6.557, 6.557, 6.557]}, "volume_per_atom_Å3": {"HSE06": 35.35, "DD-r²SCAN": 34.99, "r²SCAN": 35.25}, "bulk_modulus_GPa": {"HSE06": 40, "DD-r²SCAN": 42, "r²SCAN": 40}, "elastic_constants_in_HSE06_GPa": {"C11": 52, "C12": 33, "C44": 20}, "band_gap_eV": {"HSE06": 1.5, "DD-r²SCAN": 1.83, "r²SCAN": 1.17}, "gap_under_pressure_meV_per_GPa": {"HSE06": 86.0, "DD-r²SCAN": 83.7, "r²SCAN": 79.7}, "dipole_to_add_per_unit_charge_for_the_conduction_band_in_HSE06_eV": [3.4, 3.4, 3.4, 0.0, 0.0, 0.0]}, "states": [{"charge": 1, "net_spin_μB": 0, "structure_in_HSE06": {"point_group_within_0.04_Å": "-43m", "in_words": "One Br has 4 Cd at 3.01 Å, and lies on a site of Te, which in the perfect crystal has 4 neighbours at a mean 2.84 Å.", "nearest_atoms_Å": ["Br 0.00 0.00 0.00", "Cd -1.74 -1.74 1.74", "Cd 1.74 1.74 1.74", "Cd 1.74 -1.74 -1.74", "Cd -1.74 1.74 -1.74"]}, "Bader_charges_and_volumes_in_HSE06": "Br -0.63 e and 42.0 Å³; the perfect host's Cd +0.63 e and 24.9 Å³; the perfect host's Te -0.63 e and 45.7 Å³", "elastic_dipole_eV": {"HSE06": [1.5, 1.5, 1.5, 0.0, 0.0, 0.0], "DD-r²SCAN": [1.3, 1.3, 1.3, 0.0, 0.0, 0.0], "r²SCAN": [1.2, 1.2, 1.2, 0.0, 0.0, 0.0]}, "relaxation_volume_Å3": {"HSE06": 6.2, "DD-r²SCAN": 4.8, "r²SCAN": 4.8}, "relaxation_volume_with_the_Fermi_level_at_the_conduction_band_Å3": {"HSE06": 20.0, "DD-r²SCAN": 18.2, "r²SCAN": 17.6}, "slopes_of_the_formation_energy": {"meV_per_%_of_biaxial_strain": {"(0 0 1)": {"HSE06": -11, "DD-r²SCAN": -8, "r²SCAN": -8}}, "meV_per_%_of_strain_under_uniaxial_stress": {"[1 1 0]": {"HSE06": -5, "DD-r²SCAN": -4, "r²SCAN": -4}}}}], "agreement_of_the_methods": "Each of the defect's volumes and slopes has 3 methods. Of the 3 that aren't close to zero, they agree on every sign, and their range is a median 23% of the largest size.", "series_in_HSE06": {"hydrostatic_pressure": {"volume_change_%": [-1.5, 0.0, 1.5], "pressure_GPa": [0.61, 0.0, -0.57], "band_gap_eV": [1.552, 1.501, 1.45], "charge_+1": {"change_in_formation_energy_meV": [22, 0, -24], "the_same_at_the_conduction_band_meV": [74, 0, -75], "mean_distance_from_Br_to_its_4_nearest_Cd_Å": [2.985, 3.013, 3.041]}}, "biaxial_strain_on_(0 0 1)": {"strain_%": [-2.0, -1.0, 0.0, 1.0, 2.0], "stress_GPa": [-0.88, -0.43, 0.0, 0.41, 0.79], "volume_change_per_unit_strain": 0.7, "band_gap_eV": [1.487, 1.497, 1.501, 1.427, 1.356], "rise_of_the_valence_top_beyond_its_mean_slope_meV": [56, 27, 0, 48, 92], "what_spin–orbit_coupling_would_add_to_that_rise_meV": [2, 1, 0, -23, -43], "charge_+1": {"change_in_formation_energy_meV": [70, 36, 0, 36, 63], "the_same_at_the_conduction_band_meV": [56, 32, 0, -38, -82], "mean_distance_from_Br_to_its_4_nearest_Cd_Å": [2.987, 3.0, 3.013, 3.027, 3.041]}}, "uniaxial_stress_along_[1 1 0]": {"strain_%": [-1.0, 0.0, 1.0], "stress_GPa": [-0.42, 0.0, 0.41], "volume_change_per_unit_strain": 0.35, "band_gap_eV": [1.472, 1.501, 1.464], "rise_of_the_valence_top_beyond_its_mean_slope_meV": [40, 0, 24], "what_spin–orbit_coupling_would_add_to_that_rise_meV": [-18, 0, -5], "charge_+1": {"change_in_formation_energy_meV": [44, 0, 17], "the_same_at_the_conduction_band_meV": [16, 0, -19], "mean_distance_from_Br_to_its_4_nearest_Cd_Å": [3.007, 3.013, 3.018]}}}, "run_times": ["HSE06 relaxation and search for lower states of the perfect supercell, in the DFT code (256 atoms): 171 s on one H100.", "HSE06 relaxation and search for lower states, in the DFT code (256 atoms): 180 s on one H100.", "HSE06 relaxations and searches for lower states under strain of the perfect supercell, in the DFT code, 3 runs (256 atoms): 313 to 651 s each on one H100.", "HSE06 relaxations and searches for lower states under strain, in the DFT code (256 atoms): 1,293 s on one H100.", "DD-r²SCAN relaxation and search for lower states of the perfect supercell, in the DFT code (256 atoms): 246 s on one H100.", "DD-r²SCAN relaxation and search for lower states, in the DFT code (256 atoms): 256 s on one H100.", "r²SCAN relaxation and search for lower states of the perfect supercell, in the DFT code (256 atoms): 874 s on 32 vCPUs (Intel Xeon).", "r²SCAN relaxation and search for lower states, in the DFT code (256 atoms): 736 s on 32 vCPUs (AMD EPYC 9755)."]}